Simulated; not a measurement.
{"formula": "YVO3", "space_group": "Imma", "property": "Bader charges", "method": {"name": "r²SCAN+U (U = 1 eV on V), with Bader's analysis of the density", "program": "our DFT code", "known_error": "In our tests on over 100 crystals, our DFT code's and VASP's mean charges of an element differed by 0.01 e in the median, and by about 0.3 e at most, in perchlorates, where our DFT code's match a calculation with all the electrons."}, "notes": ["A Bader charge is not an oxidation state: in a salt it's usually smaller, and in an alloy it also counts how the atoms share the space.", "Our own script averages the atoms' charges, and gives any maximum of the density on a bond between two like atoms of a non-metal or metalloid to those atoms.", "The remaining notes are on the crystal's structure and ground state.", "In our tests on oxides, the gap in r²SCAN with a U missed measured ones by 0.5 eV on average, and was about as often too wide as too narrow.", "r²SCAN+U can choose the wrong magnetic order, or give one to a crystal that really has none.", "With a U, an order of the d orbitals can distort a crystal far more than it really does."], "structure": {"cell": {"a": 5.343, "b": 7.89, "c": 5.389}, "sites": [["Y", "4e", 0, 0.25, 0.4794], ["V", "4a", 0, 0, 0], ["O", "4e", 0, 0.25, 0.8857], ["O", "8g", 0.25, 0.0664, 0.25]], "relaxed_in": "r²SCAN+U (U = 1 eV on V)", "starting_structure": "a calculated one from the Open Quantum Materials Database"}, "values": {"mean_charges_e": {"Y": 2.23, "V": 1.93, "O": -1.39}, "mean_basin_volumes_Å3": {"Y": 12.6, "V": 7.6, "O": 12.2}}, "ground_state": {"method": "r²SCAN+U", "program": "our DFT code", "energy_above_hull_meV_per_atom": 60, "magnetic_order": "antiferromagnetic"}, "notes_on_the_results": {"notes": ["The remaining notes are on the crystal's structure and ground state.", "The crystal's relaxation began in space group R-3c with 10 atoms in the primitive cell, and didn't keep that symmetry.", "The crystal lies 60 meV per atom above another structure of this formula, a measured one (COD 1531189) in space group Pnma."]}, "run_times": {"this_property": ["Our DFT code, r²SCAN+U single point with Bader charges (20 atoms, 192 k-points, spin-polarised): 26 s on 16 vCPUs (AMD EPYC)."]}}